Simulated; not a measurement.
{"formula": "C5H3NOS", "space_group": "P2_1/c", "property": "band gap", "method": {"name": "HSE06, without phonons or spin–orbit coupling, but for the values that name the coupling", "program": "dft", "known_error": ""}, "notes": ["Coordinates of k are in the reciprocal axes of the conventional cell."], "values": {"band_gap_eV": 3.55, "gap_type": "indirect", "valence_top_at": "Γ", "conduction_bottom_at": "zone-boundary point k = (0.5, 0.5, −0.5)", "least_direct_gap_eV": 3.59, "least_direct_gap_at": "Γ", "band_gap_with_spin_orbit_eV": 3.55}, "structure": {"cell": {"a": 7.378, "b": 8.233, "c": 10.589, "beta": 124.04}, "sites": [["C", "4e", 0.2188, 0.1655, 0.4302], ["C", "4e", 0.2489, 0.6163, 0.0153], ["C", "4e", 0.2574, 0.1546, 0.5735], ["C", "4e", 0.2581, 0.7144, 0.5263], ["C", "4e", 0.2757, 0.5071, 0.1233], ["H", "4e", 0.2025, 0.2266, 0.8669], ["H", "4e", 0.2671, 0.1169, 0.1109], ["H", "4e", 0.3078, 0.5413, 0.2326], ["O", "4e", 0.2772, 0.2201, 0.1617], ["N", "4e", 0.2648, 0.5739, 0.534], ["S", "4e", 0.2032, 0.5207, 0.855]], "relaxed_in": "r²SCAN+rVV10", "starting_structure": "a measured one from the Crystallography Open Database"}, "ground_state": {"method": "r²SCAN+rVV10", "program": "dft", "energy_above_hull_meV_per_atom": 338, "band_gap_eV": 2.79, "magnetic_order": "none"}, "notes_on_the_results": {"notes": ["Spin–orbit coupling doesn't change the gap in r²SCAN on this structure, and so is taken not to change HSE06's."]}, "run_times": {"this_property": ["HSE06 single point with band energies (44 atoms, 3×3×3 k-mesh, bands at 8 k-points): 34 s on 32 vCPUs (AMD EPYC).", "r²SCAN single point, 2 runs (44 atoms): 5 s (3×3×3 k-mesh) and 11 s (72 k-points) on 16 vCPUs (AMD EPYC).", "r²SCAN single point with band energies, 2 runs (44 atoms, 3×3×3 k-mesh): 9 s (bands at 26 k-points) and 18 s (bands at 65 k-points) on 16 vCPUs (AMD EPYC).", "r²SCAN+SOC single point with band energies (44 atoms, 3×3×3 k-mesh, with a search for the band edges over many further k-points): 27 s on 16 vCPUs (AMD EPYC).", "Together these used 37 vCPU-minutes.", "Of these, the runs added for a study of the band edges with spin–orbit coupling (methods run: r²SCAN, r²SCAN+SOC) used 19 vCPU-minutes.", "A calculation may also rest on runs that weren't added for it."]}}